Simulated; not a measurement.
{"formula": "C8H8N4S", "space_group": "P-1", "property": "effective masses", "method": {"name": "r²SCAN+rVV10 without spin–orbit coupling or phonons, as the bare bands' conductivity masses, averaged over each edge's carriers at 300 K", "program": "The DFT code and BoltzTraP2 26.3.1"}, "notes": ["A carrier's mass is the harmonic mean over directions.", "The distance to the next band is the least at one k-point, among the states within 0.1 eV of the edge.", "A density-of-states mass gives the effective density of states at 300 K, and can lie under the conductivity mass where a band isn't parabolic.", "Coordinates of k are in the reciprocal axes of the conventional cell.", "The remaining notes are on the crystal's structure and ground state.", "In a crystal of molecules, the gap in r²SCAN+rVV10 was typically 35 to 45% narrower than by G₀W₀ in our tests."], "structure": {"cell": {"a": 6.169, "b": 6.784, "c": 9.871, "alpha": 83.7, "beta": 84.53, "gamma": 76.97}, "sites": [["C", "2i", 0.0316, 0.2082, 0.0996], ["C", "2i", 0.0553, 0.6351, 0.2742], ["C", "2i", 0.0707, 0.2503, 0.952], ["C", "2i", 0.1022, 0.6747, 0.1345], ["C", "2i", 0.1336, 0.8228, 0.689], ["C", "2i", 0.1638, 0.3301, 0.6701], ["C", "2i", 0.2917, 0.2135, 0.8947], ["C", "2i", 0.3369, 0.2531, 0.7554], ["H", "2i", 0.1778, 0.0491, 0.3907], ["H", "2i", 0.1915, 0.5777, 0.3398], ["H", "2i", 0.2016, 0.3609, 0.5614], ["H", "2i", 0.272, 0.6492, 0.0905], ["H", "2i", 0.4278, 0.1555, 0.9597], ["H", "2i", 0.4448, 0.5577, 0.8359], ["H", "2i", 0.4803, 0.7912, 0.8278], ["H", "2i", 0.5083, 0.2226, 0.7127], ["N", "2i", 0.0895, 0.1208, 0.3092], ["N", "2i", 0.1704, 0.7646, 0.8246], ["N", "2i", 0.1927, 0.1368, 0.1817], ["N", "2i", 0.3814, 0.6956, 0.8722], ["S", "2i", 0.3327, 0.8203, 0.5619]], "relaxed_in": "r²SCAN+rVV10", "starting_structure": "a measured one from the Crystallography Open Database"}, "values": {"electron_mass_mₑ": 7.6, "electron_masses_by_direction_mₑ": {"at 8° from c": 5.3, "at 15° from b": 8.7, "at 7° from the normal to the bc plane": 11}, "electron_density_of_states_mass_mₑ": 6.1, "effective_density_of_conduction_states_at_300_K_per_cm3": 3.8e+20, "conduction_bottom_at": "zone-boundary point k = (0, 0.5, 0.5)", "distance_to_the_next_conduction_band_eV": 0.27, "hole_mass_mₑ": 3.4, "hole_masses_by_direction_mₑ": {"at 9° from [10−1]": 2.0, "at 17° from b": 3.4, "at 31° from the normal to the bc plane": 9.9}, "hole_density_of_states_mass_mₑ": 3.6, "effective_density_of_valence_states_at_300_K_per_cm3": 1.7e+20, "valence_top_at": "Γ", "distance_to_the_next_valence_band_eV": 0.38}, "ground_state": {"method": "r²SCAN+rVV10", "program": "dft", "energy_above_hull_meV_per_atom": 235, "magnetic_order": "none"}, "notes_on_the_results": {"notes": ["The remaining notes are on the crystal's structure and ground state.", "Its volume ends 6% smaller than in the measured structure from which it began. The calculation leaves out thermal and zero-point expansion."], "on_the_method": {"known_error": "We have no test on crystals of molecules or on bands as narrow as its electrons' and holes', whose masses depend strongly on the functional, and whose real carriers often hop as small polarons."}}, "run_times": {"this_property": ["r²SCAN+rVV10 single point with band energies, 4 runs (42 atoms, 24 k-points): from 15 s (bands at 71 k-points) to 27 s (bands at 320 k-points) on 16 vCPUs (AMD EPYC), summing to 92 s.", "BoltzTraP2, band interpolation and Boltzmann transport (42 atoms, 4 bands, 334 irreducible k-points): 2 s on 4 vCPUs (Intel Xeon).", "Together these used 25 vCPU-minutes."]}}